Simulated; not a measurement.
{"formula": "Li10B14O25Cl2", "space_group": "F23", "property": "dielectric response", "method": {"name": "r²SCAN perturbation theory, at 0 K", "program": "dft", "known_error": "In our tests against measurements, in r²SCAN, electronic permittivities of main-group and closed-shell compounds were typically 4% too high (65 crystals), and static ones under 20 were 4% off (85, mostly measured at room temperature)."}, "notes": ["The indices and the reflectance, at normal incidence, hold well below the gap and above the vibrations, and the polarisability is by Clausius and Mossotti's relation.", "Tensors have x along a and y in the plane of a and b, and a Born tensor is that of the atom at its site's listed position, with a row for each direction of the field. An element's sites are numbered in the structure's order.", "The listed frequencies are harmonic, at Γ and transverse, with each degenerate set given once. Stability away from Γ wasn't calculated.", "The static permittivity is for a cell that keeps its shape, so it leaves out any part from a piezoelectric strain.", "The remaining notes are on the crystal's structure and ground state.", "The gap in r²SCAN is typically 20 to 30% too narrow, by our tests."], "values": {"static_permittivity": 8.05, "electronic_permittivity": 2.69, "ionic_permittivity": 5.36, "refractive_index": 1.64, "principal_refractive_indices": [1.641, 1.641, 1.641], "birefringence": 0.0, "reflectance_below_the_gap": 0.059, "electronic_polarisability_Å3_per_formula_unit": 38.1, "static_permittivity_tensor": [[8.05, 0, 0], [0, 8.05, 0], [0, 0, 8.05]], "electronic_permittivity_tensor": [[2.69, 0, 0], [0, 2.69, 0], [0, 0, 2.69]], "born_charges_e": [{"site": "Li1", "mean": 1.06, "tensor": [[1.06, 0.09, 0.07], [0.07, 1.06, 0.09], [0.09, 0.07, 1.06]]}, {"site": "Li2", "mean": 1.14, "tensor": [[1.12, 0, 0], [0, 1.16, 0.05], [0, 0.07, 1.14]]}, {"site": "B1", "mean": 2.37, "tensor": [[2.37, -0.09, 0.13], [0.13, 2.37, -0.09], [-0.09, 0.13, 2.37]]}, {"site": "B2", "mean": 2.13, "tensor": [[2.13, -0.4, -0.75], [-0.75, 2.13, -0.4], [-0.4, -0.75, 2.13]]}, {"site": "B3", "mean": 2.46, "tensor": [[2.92, 0, 0], [0, 2.3, -0.01], [0, -0.48, 2.16]]}, {"site": "O1", "mean": -1.94}, {"site": "O2", "mean": -1.65, "tensor": [[-1.97, 0.42, -0.66], [0.49, -1.55, 0.22], [-0.62, 0.21, -1.42]]}, {"site": "O3", "mean": -1.68, "tensor": [[-2.1, 0.47, -0.25], [0.34, -1.35, 0.08], [-0.19, 0.05, -1.58]]}, {"site": "Cl1", "mean": -1.04}, {"site": "Cl2", "mean": -1.0}], "infrared_active_frequencies_cm-1": [130, 157, 167, 183, 196, 199, 227, 257, 278, 326, 329, 342, 378, 383, 385, 402, 418, 446, 476, 489, 519, 566, 609, 626, 683, 689, 748, 788, 886, 932, 941, 962, 985, 1063, 1100, 1143, 1224, 1330, 1392], "permittivity_that_each_adds": [0.29, 0.02, 0.0, 0.41, 0.78, 0.0, 0.0, 0.6, 0.74, 0.0, 0.24, 0.0, 0.42, 0.25, 0.01, 0.0, 0.1, 0.14, 0.03, 0.0, 0.0, 0.01, 0.06, 0.01, 0.0, 0.06, 0.01, 0.0, 0.08, 0.04, 0.76, 0.02, 0.01, 0.02, 0.01, 0.02, 0.15, 0.0, 0.06], "other_optical_frequencies_cm-1": [179, 276, 317, 360, 375, 394, 410, 492, 492, 542, 547, 609, 709, 755, 788, 842, 906, 960, 1046, 1173, 1194, 1384], "highest_polar_longitudinal_frequency_cm-1": 1425}, "structure": {"cell": {"a": 12.093}, "sites": [["Li", "16e", 0.1153, 0.1153, 0.1153], ["Li", "24f", 0.2929, 0, 0], ["B", "16e", 0.3309, 0.3309, 0.3309], ["B", "16e", 0.8507, 0.8507, 0.8507], ["B", "24g", 0.5007, 0.25, 0.25], ["O", "4c", 0.25, 0.25, 0.25], ["O", "48h", 0.0677, 0.1507, 0.7719], ["O", "48h", 0.0702, 0.2316, 0.3477], ["Cl", "4a", 0, 0, 0], ["Cl", "4b", 0.5, 0.5, 0.5]], "relaxed_in": "r²SCAN", "starting_structure": "a calculated one from the Materials Project"}, "ground_state": {"method": "r²SCAN", "program": "dft", "energy_above_hull_meV_per_atom": 0, "magnetic_order": "none"}, "notes_on_the_results": {"notes": ["Of the 5.36 that the ions add to the mean permittivity, 0.78 comes from the vibration at 196 cm⁻¹ (kinetic energy 48% O, 25% B, 14% Li and 13% Cl), 0.76 from that at 941 cm⁻¹ (67% B and 33% O) and 0.74 from that at 278 cm⁻¹ (72% Li and 20% O). The lowest vibration that adds 0.1 or more is at 130 cm⁻¹ (58% Cl and 31% O), and adds 0.29. The polar vibrations' mean frequency, weighted by what each adds and taken over inverse squares, is 260 cm⁻¹.", "The lowest optical vibration's kinetic energy is 58% Cl and 31% O, and the highest one's 72% B and 28% O."]}, "run_times": {"this_property": ["r²SCAN DFPT Γ-point phonons, permittivity and Born charges with their ground state (51 atoms, 3×3×3 k-mesh, further k-points of its own for the field's response): 2.8 min on 16 vCPUs (Intel Xeon)."]}}